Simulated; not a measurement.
{"formula": "YAlO3", "space_group": "Pnma", "property": "relaxed structure and ground state", "method": {"name": "PBEsol", "program": "dft", "in_general": "The crystal is relaxed with density functional theory in a plane-wave PAW code, using PBEsol, a GGA functional, with spin. DFT starts from a learned potential's guess (PET-MAD or PET-OMat) where that lies near the starting structure, and from the starting structure too where the guess goes far. A few collinear magnetic orders are tried wherever a moment survives, and the relaxation keeps the starting symmetry unless such an order lowers it. All this is at 0 K, for perfectly ordered crystals, without zero-point energy, spin–orbit coupling, a Hubbard U or long-range dispersion forces."}, "structure": {"cell": {"a": 5.328, "b": 7.364, "c": 5.163}, "sites": [["Y", "4c", 0.0555, 0.25, 0.4867], ["Al", "4a", 0, 0, 0], ["O", "4c", 0.4769, 0.25, 0.587], ["O", "8d", 0.2053, 0.5458, 0.7048]], "relaxed_in": "PBEsol", "starting_structure": "a calculated one from the Materials Project", "before_relaxation": {"space_group": "Pnma", "cell": {"a": 5.317, "b": 7.372, "c": 5.176}, "sites": [["Y", "4c", 0.0523, 0.25, 0.4881], ["Al", "4a", 0, 0, 0], ["O", "4c", 0.4787, 0.25, 0.5832], ["O", "8d", 0.2066, 0.5439, 0.7063]]}}, "values": {"volume_Å3_per_atom": 10.13, "density_g_per_cm3": 5.37, "formation_energy_eV_per_atom": -3.426, "band_gap_eV": 5.65, "least_direct_gap_eV": 5.69, "magnetic_order": "none"}, "notes_on_the_results": {"notes": ["Relaxed YAlO₃: space group Pnma, 20 atoms in the primitive cell, 10.13 Å³ per atom, 5.37 g/cm³", "Neighbours: Y has 8 O at 2.24 to 2.58 Å [1 more O at 2.99 Å]. Al has 6 O (2 at 1.90, 2 at 1.91 and 2 at 1.92 Å) [AlO₆ octahedron]. O1 has 2 Al at 1.90 Å (152° apart) and 2 Y at 2.24 and 2.30 Å. O2 has 2 Al at 1.91 and 1.92 Å (151° apart) and 3 Y (1 at 2.27, 1 at 2.45 and 1 at 2.58 Å). The shortest Y–Al distance is 3.00 Å, Y–Y 3.62 Å and Al–Al 3.68 Å.", "Formation energy: −3.426 eV per atom, from hcp Y (space group P6_3/mmc), fcc Al (space group Fm-3m) and O₂ molecules.", "Magnetism: no moments survive from a start with parallel spins.", "Band gap (PBEsol): 5.65 eV, indirect, from Γ to a point near k = (0, 0, 0.2). At their nearest, the two edges' k-points lie 0.24 Å⁻¹ apart. The least direct gap is 5.69 eV, at Γ. Here k is in the reciprocal axes of the conventional cell."]}, "run_times": {"this_calculation": ["PBEsol single point, 2 runs (20 atoms): 5 s (54 k-points, spin-polarised) and 13 s (200 k-points) on 4 vCPUs.", "PBEsol relaxation (20 atoms, 54 k-points, 5 steps): 9 s on 4 vCPUs (Intel Xeon).", "PBEsol single point with band energies, 2 runs (20 atoms, 54 k-points): 6 s (bands at 12 k-points) and 13 s (bands at 80 k-points) on 4 vCPUs (Intel Xeon).", "Together these used 3.1 vCPU-minutes."]}}